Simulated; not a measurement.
{"formula": "Sr11Ga4Sn3", "space_group": "Fm-3m", "property": "dilute substitutional solute", "of": {"solute": "Cu"}, "method": {"name": "r²SCAN supercell, relaxed in a fixed cell and corrected for its strain", "program": "dft", "known_error": "In pure non-magnetic metals, plain r²SCAN missed 22 measured heats of solution by 0.13 eV on average and up to 0.5, 32 changes of volume by 0.6 Å³ and up to 3.8, with transition metals' the worst, and 18 bindings with a vacancy by 0.07 eV and up to 0.2, and all three heats at saturation were 0.3 to 0.7 eV too high; no compound was checked; no magnet was checked in this functional."}, "notes": ["One atom of Cu took the place of one of Sr or Ga or Sn in an antiferromagnetic supercell of 72 atoms that repeats every 12.2 Å, and the atoms were relaxed in the fixed cell. Each of nine unlike sites was calculated.", "An element's sites are numbered in the order in which the structure lists them.", "The values leave out spin–orbit coupling."], "caution": "Some of these results are doubtful; see the notes after them.", "values": {"replaces": "Sr", "site": ["Sr", "4a", 0, 0, 0], "heat_of_solution_from_its_element_eV": 0.05, "chemical_potential_of_the_replaced_atom_for_that_heat_from_its_element_eV": 0.0, "heat_of_solution_at_saturation_eV": 0.2, "change_of_volume_Å3_per_solute_atom": -35.1}, "structure": {"cell": {"a": 17.218}, "sites": [["Sr", "4a", 0, 0, 0], ["Sr", "4b", 0.5, 0.5, 0.5], ["Sr", "32f", 0.3691, 0.3691, 0.3691], ["Sr", "48h", 0, 0.1668, 0.1668], ["Ga", "32f", 0.1944, 0.1944, 0.1944], ["Sn", "24e", 0.2836, 0, 0]], "relaxed_in": "r²SCAN", "starting_structure": "a calculated one from the Materials Project"}, "ground_state": {"method": "r²SCAN", "program": "dft", "energy_above_hull_meV_per_atom": 16, "magnetic_order": "antiferromagnetic"}, "notes_on_the_results": {"notes": ["Those differ slightly, which adds to the error of any difference between the runs, and can by itself fail a check.", "Its heat of solution on Sr1 is 0.05 eV, counted from fcc Cu (space group Fm-3m). That is for the growth of the host that favours the solute most, with a chemical potential, counted from the element at 0 K, of 0.00 eV for Sr, in equilibrium with elemental Sr. The heat would be 0.46 eV on Ga, 0.50 eV on Ga, 0.52 eV on Sn, 0.60 eV on Sr4, 0.94 eV on Sr4, 2.01 eV on Sr2, 2.04 eV on Sr3 and 2.06 eV on Sr3, in the growth that favours each. At saturation the heat on Sr1 is 0.20 eV, with chemical potentials, counted from the elements at 0 K, of −0.15 eV for Cu and 0.00 eV for Sr, in equilibrium with elemental Sr and solid SrCu from the Materials Project. The higher the heat at saturation, the less dissolves.", "With the Cu on Sr1, relaxing moves the nearest atoms: 12 Sr by between 0.24 Å inwards and 0.03 Å outwards. The Cu ends 0.59 Å off the site, and as nearest neighbours has 8 Sr at 3.42 to 4.03 Å. By the cell's stress and the host's bulk modulus, each atom of Cu would shrink the crystal by 35.1 Å³, or 99% of a mean atom's volume. For the fixed cell's strain, 0.03 eV has been taken off its energy there. For a large misfit, larger cells changed the heats by up to 0.2 eV in our three tests, and may change them by more. One Sr lies 12.2 Å away, about as far as the supercell reaches, yet its bond to one Sr, which is 8.1 Å from the defect, goes from 4.06 to 4.16 Å. So the distortion may be that of the defect and its copies together, and a lone one's may differ. The solute is set against the supercell relaxed without it, which lies 0.07 eV under the undistorted crystal. The Cu itself has next to no moment. The cell has a net moment of 0.33 μB.", "On Ga the Cu would change the volume by −3.9 Å³, has next to no moment, and has 3 Ga at 2.56 Å. On Ga it would change the volume by −3.8 Å³, has next to no moment, and has 3 Ga at 2.56 Å. On Sn it would change the volume by −4.9 Å³, has a moment of 0.15 μB, and has 9 Sr at 3.46 to 3.81 Å. On Sr4 it would change the volume by −1.5 Å³, ends 2.61 Å off the site, has next to no moment, and has 2 Ga at 2.37 Å.", "With the Cu on Sr3, a check fails. It changes the moments of atoms over 5.8 Å away by up to 0.3 μB, so the supercell has left the crystal's magnetic state. That bears only on a much dearer site's figure.", "No site between the atoms was calculated. Each cell was relaxed again after the Cu had been pushed 0.3 Å off its place, so that no symmetry could hold it. That lowered the cell's energy by 0.13 eV for the lone Cu on Sr1, 0.05 eV for the lone Cu on Ga, 1.13 eV for the lone Cu on Sr4, 0.11 eV for the lone Cu on Sr2 and 0.42 eV for the lone Cu on Sr3, and the results above are for those forms. That relaxation also gained 0.09 eV for the lone Cu on Sr3, but a later run or check failed there, so the results above leave that out. A lower form may still have been missed. Zero-point motion and the entropy of vibrations are left out.", "The remaining notes are on the crystal's structure and ground state.", "DFT often gives a metal weak moments that the real one lacks, so this one's may not be real."]}, "run_times": {"this_property": ["Choice of a supercell: 2 s on 16 vCPUs (AMD EPYC).", "r²SCAN single point, 49 runs (72 atoms, spin-polarised): from 53 s (64 k-points) to 76 min (16 k-points) on 16 vCPUs, summing to 8.7 h.", "r²SCAN single point, 12 runs (72 atoms, 64 k-points, spin-polarised): 15 to 63 min each on 32 vCPUs (Intel Xeon), summing to 4.9 h.", "r²SCAN relaxation in a fixed cell, 40 runs (72 atoms, 16 k-points, spin-polarised): from 83 s (4 steps) to 54 min (11 steps) on 16 vCPUs, summing to 11 h.", "r²SCAN single point, with its SCF unconverged (72 atoms, 16 k-points, spin-polarised): 50 min on 16 vCPUs (AMD EPYC).", "r²SCAN single point (72 atoms, 16 k-points, spin-polarised): 3.0 h on 32 vCPUs (Intel Xeon).", "Together these used 578 vCPU-hours.", "Its runs, timed or not, include those on the perfect crystal, but not any shared ones behind its elements' energies and its competing phases."]}}